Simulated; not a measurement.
{"formula": "Nb2Ni2In", "space_group": "P4/mbm", "property": "plasma frequency and Fermi velocity", "method": {"name": "r²SCAN", "program": "The DFT code and BoltzTraP2 26.3.1", "known_error": "In our tests on 28 metals, its plasma frequencies missed the measured ones by 13% in the median and were mostly too high, most of all in the magnets Fe and FeSn, at 1.7 and 2.6 times the measured."}, "notes": ["BoltzTraP2 interpolated the bands from 336 irreducible k-points. The sums over the Fermi surface are at 300 K, without spin–orbit coupling. The plasma frequency is Drude's, unscreened. All electrons are taken to have one mean free path λ, which isn't calculated. Correlations that make electrons heavier are left out."], "values": {"plasma_frequency_eV": 2.47, "rms_fermi_velocity_1e5_m_per_s": 2.3, "resistivity_times_mean_free_path_1e-16_ohm_m2": 20.8, "lowest_plasma_frequency_eV": 2.04, "highest_plasma_frequency_eV": 3.17, "resistivity_times_mean_free_path_along_best_axis_1e-16_ohm_m2": 12.8, "resistivity_times_mean_free_path_along_worst_axis_1e-16_ohm_m2": 30.2}, "structure": {"cell": {"a": 6.909, "c": 3.235}, "sites": [["Nb", "4g", 0.1709, 0.6709, 0], ["Ni", "4h", 0.3769, 0.8769, 0.5], ["In", "2b", 0, 0, 0.5]], "relaxed_in": "r²SCAN", "starting_structure": "a calculated one from the Alexandria database"}, "ground_state": {"method": "r²SCAN", "program": "dft", "energy_above_hull_meV_per_atom": 79, "magnetic_order": "none"}, "notes_on_the_results": {"notes": ["The plasma frequency is 2.04 eV in the ab plane and 3.17 along c, with a root mean square of 2.47. On their own k-mesh, these sums have 0.69 states per eV and atom at the Fermi level.", "The resistivity times λ is 30.2 × 10⁻¹⁶ Ω m² in the ab plane and 12.8 along c, with a harmonic mean of 20.8.", "The remaining notes are on the crystal's structure and ground state.", "The crystal lies 79 meV per atom above another structure of this formula, one built by analogy with a form of Zr₂Ni₂In, in space group P4_2/mnm."]}, "run_times": {"this_property": ["r²SCAN single point with band energies (10 atoms, 300 k-points, bands at 60 k-points): 16 s on 4 vCPUs (AMD EPYC).", "r²SCAN single point with band energies, 4 runs (10 atoms, 300 k-points): from 9 s to 15 s (both of those: bands at 320 k-points) on 16 vCPUs (AMD EPYC), summing to 45 s.", "BoltzTraP2, band interpolation and Boltzmann transport, 3 runs (10 atoms): from 3 s (8 bands, 60 irreducible k-points) to 4 s (9 bands, 336 irreducible k-points) on 4 vCPUs (Intel Xeon), summing to 10 s.", "Together these used 14 vCPU-minutes."]}}